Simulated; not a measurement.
{"material": "amorphous SiO₂/largely crystalline HfO₂ with an oxide layer of 75% Ta and 25% Lu", "family": "dipole layers between amorphous silica and largely crystalline hafnia", "design": {"dopant": "Lu", "codopant": "Ta", "share": 75}, "added_cations_1e14_per_cm2": {"Lu": 1.81, "Ta": 5.44}, "method": "Learned potentials made this structure. NEP89 quenched the two films, and PET-MAD relaxed them, and then, with every mass set to 25 u, melted the middle of the stack at 5000 K, held it at 3200 K for 4.5 ps, cooled it to 1400 K in 9 ps and then to 100 K, and relaxed it. r²SCAN at 500 eV (PAW, Γ point, dipole correction) then relaxed it for up to 12 steps, towards 0.12 eV/Å. Atoms tagged 0 stayed where the potentials put them, and those tagged 2 moved as one body. The undoped stacks' and crystalline oxides' values were calculated beforehand in the DFT code, with the same PAW files. A threshold shift is the vacuum step of a blank, which is the same stack with a layer of HfO₂, less this stack's.", "check_against_measurements": "This method missed its check: for six elements, differences between mean shifts were 0.32 V off, where 0.25 was allowed and predicting no change gives 0.44. That supports a large change's direction, and not its size. The other quantities are unchecked. No measured shift was compared for Lu.", "limits": "There is no silicon channel, gate metal or fixed charge, and the layer was put at the interface by hand. The potentials have no explicit long-range electrostatics. PET-MAD's energies favour large dipoles more than r²SCAN's do, so it probably exaggerates differences between layers. The slab's free faces can set its gap. The melt's height is fixed by an assumed volume for each oxide, which the added thickness mostly repeats.", "note": "This is one small glass. Its step scatters from glass to glass by 0.6 to 1.2 V, depending on the layer, so only the mean of many is a prediction. A state's shares are as the DFT code divides it among the atoms, and another division would give other shares.", "zero_of_the_shifts": "The blank only adds HfO₂ to HfO₂, which should shift nothing, yet its vacuum step lies 0.26 ± 0.05 V from that of the stack with no layer, for an unknown cause. So the zero of these shifts is unsure by about that much, and those from the blank were mostly more negative than the measured ones.", "threshold_shift_of_all_cells_V": {"mean": 0.035, "standard_error": 0.078, "cells": 127, "mean_from_the_stack_with_no_layer": 0.296}, "r2SCAN": {"vacuum_step_hafnia_less_silica_eV": -1.947, "slab_gap_eV": 3.905, "highest_filled_state_shares": {"O": 0.94, "Si": 0.0, "Hf": 0.04, "Ta": 0.01, "Lu": 0.01}, "lowest_empty_state_shares": {"O": 0.36, "Si": 0.0, "Hf": 0.08, "Ta": 0.54, "Lu": 0.01}, "threshold_shift_V": 0.051, "largest_force_left_eV_per_angstrom": 0.094, "dopants": {"Lu": {"effective_coordination_number": 5.71, "oxygen_bond_angstrom": 2.269, "share_of_its_oxygens_on_Si": 0.15, "share_of_its_oxygens_on_Hf": 0.69}, "Ta": {"effective_coordination_number": 5.07, "oxygen_bond_angstrom": 1.939, "share_of_its_oxygens_on_Si": 0.47, "share_of_its_oxygens_on_Hf": 0.47}}, "Si_O_Si_bridges": 41, "oxygens_on_one_Si": 14, "O_O_bonds": 0}, "structure_from_the_learned_potentials": {"cell_angstrom": [10.5, 10.5, 30.0], "elements": "O O O O Si Si O Si Si Si Si O O Si O O O O Si O O O Si O O O Si Si O Si Si Si Si O O O O Si O O O Si O Si O O O O Si O O O O O O Si Si O Si O O O O O Si O O O O Si O O Hf O O O O O O O O O O O O O O Hf O Hf O Hf O O Hf O O O O O Hf Hf O Hf O O O O O Hf O Hf Hf Hf O Hf O Hf O Hf O O O O O O Hf Hf Hf O Hf O O O Hf Hf Hf O O O O Hf Hf O Ta O O O Ta O O O Lu O Ta O O Ta O Ta O O O O O O O O Lu Ta", "tags": "11100110101111110100100100100100010101110111101110000011010011101010010111211112112221122211221212112121222222211222121212121112221211212112111211111111111111111111111111", "positions_angstrom": [[2.14, 3.336, 10.872], [0.583, 6.683, 13.593], [3.307, 0.35, 15.679], [1.158, 9.436, 7.494], [10.282, 9.322, 8.301], [7.244, 5.451, 12.558], [4.03, 1.824, 12.31], [3.871, 9.848, 6.809], [1.944, 9.907, 15.608], [7.702, 5.45, 6.76], [3.634, 0.21, 9.748], [4.279, 6.945, 11.055], [1.186, 5.621, 11.3], [9.769, 5.866, 14.169], [3.602, 7.975, 13.315], [9.262, 2.362, 12.418], [6.388, 6.367, 6.561], [10.4, 10.161, 12.123], [8.786, 3.986, 9.153], [4.925, 8.612, 6.639], [10.319, 4.289, 9.579], [4.45, 1.598, 9.13], [5.206, 7.167, 7.322], [7.974, 9.284, 11.706], [5.641, 7.363, 8.887], [8.546, 9.056, 5.721], [3.52, 8.218, 11.699], [4.771, 2.083, 7.617], [7.656, 3.997, 6.026], [1.322, 4.526, 10.147], [1.164, 9.407, 5.883], [3.706, 4.853, 8.217], [9.131, 0.048, 6.124], [4.851, 4.954, 9.407], [3.899, 6.18, 7.281], [7.961, 3.447, 10.4], [9.299, 10.493, 7.753], [7.804, 2.795, 11.859], [5.774, 10.186, 12.962], [6.414, 6.119, 13.733], [9.624, 7.906, 7.84], [9.536, 9.114, 11.274], [1.901, 8.09, 11.511], [7.341, 9.746, 13.156], [4.064, 9.566, 10.89], [0.422, 7.996, 5.474], [2.36, 0.856, 10.554], [6.742, 6.01, 11.087], [5.441, 6.308, 10.131], [3.931, 3.467, 7.385], [6.352, 2.299, 7.485], [4.395, 0.877, 6.574], [0.125, 0.099, 5.417], [2.744, 9.601, 5.624], [7.175, 8.645, 14.298], [2.496, 2.009, 11.711], [9.46, 7.758, 6.204], [9.872, 7.562, 11.497], [7.792, 2.586, 6.831], [8.871, 6.288, 5.984], [6.962, 3.871, 12.716], [6.686, 1.626, 11.841], [8.883, 5.464, 12.844], [8.246, 1.367, 5.841], [5.461, 1.274, 12.854], [8.867, 2.793, 8.042], [1.518, 2.066, 13.04], [2.251, 5.004, 8.916], [7.91, 5.144, 8.366], [0.799, 6.999, 11.986], [3.472, 9.816, 8.396], [10.163, 9.484, 9.852], [1.679, 2.716, 19.076], [3.176, 8.279, 18.87], [1.424, 9.695, 24.58], [1.019, 2.974, 17.042], [0.647, 8.008, 18.805], [8.437, 0.281, 13.792], [5.852, 4.782, 19.108], [6.667, 6.197, 24.583], [3.098, 9.756, 20.933], [5.586, 2.51, 20.322], [1.739, 7.945, 22.763], [9.482, 9.7, 24.53], [9.478, 6.204, 24.538], [0.369, 2.802, 20.571], [1.114, 10.312, 16.977], [5.519, 0.947, 24.152], [4.269, 4.454, 22.57], [8.111, 6.201, 23.061], [5.518, 9.983, 19.85], [4.463, 8.147, 20.362], [4.269, 0.948, 22.565], [6.995, 4.449, 22.767], [7.43, 6.343, 18.503], [6.994, 0.949, 22.767], [3.529, 6.2, 20.687], [4.225, 6.207, 24.528], [8.466, 4.395, 18.901], [0.562, 4.62, 18.726], [5.523, 4.449, 24.155], [4.27, 0.934, 20.446], [6.993, 7.949, 22.77], [4.424, 4.29, 20.474], [1.742, 0.947, 22.763], [9.521, 0.949, 22.577], [9.481, 2.699, 24.532], [6.668, 9.699, 24.583], [1.74, 4.451, 22.758], [2.857, 9.697, 23.047], [4.226, 9.7, 24.52], [9.43, 0.908, 20.508], [1.672, 9.704, 19.041], [0.276, 0.947, 24.158], [9.52, 4.451, 22.578], [5.519, 7.948, 24.156], [5.793, 0.033, 17.034], [0.277, 4.448, 24.159], [8.38, 6.192, 20.833], [0.274, 7.946, 24.161], [8.671, 10.275, 16.992], [1.423, 6.194, 24.581], [8.401, 9.707, 21.008], [1.424, 2.701, 24.574], [10.364, 4.664, 15.21], [3.266, 4.137, 18.819], [7.151, 2.8, 19.021], [2.86, 6.199, 23.05], [8.109, 9.699, 23.059], [4.226, 2.7, 24.519], [9.8, 4.63, 20.535], [6.668, 2.698, 24.579], [3.072, 2.731, 20.918], [3.732, 3.087, 16.087], [8.111, 2.698, 23.058], [9.795, 7.975, 20.446], [2.858, 2.7, 23.045], [7.842, 0.913, 19.107], [8.306, 2.721, 20.901], [9.522, 7.946, 22.577], [0.504, 6.236, 20.683], [4.671, 4.579, 17.217], [7.069, 9.541, 18.411], [4.268, 7.947, 22.567], [6.888, 7.127, 15.351], [5.597, 1.723, 14.443], [8.47, 8.113, 18.989], [8.746, 6.698, 15.054], [9.924, 1.045, 16.944], [6.463, 5.506, 16.737], [9.258, 6.03, 17.36], [1.028, 10.223, 14.351], [2.034, 6.38, 18.879], [2.91, 1.029, 18.917], [4.877, 1.383, 16.149], [2.195, 8.314, 15.752], [2.788, 5.213, 14.406], [10.208, 0.966, 13.436], [7.048, 7.972, 17.057], [9.863, 4.327, 17.208], [0.385, 9.815, 20.579], [0.157, 1.096, 18.78], [3.211, 5.948, 16.935], [4.946, 7.289, 15.486], [8.793, 2.669, 17.241], [10.289, 1.765, 15.202], [5.758, 2.64, 17.45], [6.0, 7.509, 19.369], [1.845, 3.398, 15.0], [3.25, 6.95, 14.935]]}, "structure_after_r2SCAN": {"cell_angstrom": [10.5, 10.5, 30.0], "elements": "O O O O Si Si O Si Si Si Si O O Si O O O O Si O O O Si O O O Si Si O Si Si Si Si O O O O Si O O O Si O Si O O O O Si O O O O O O Si Si O Si O O O O O Si O O O O Si O O Hf O O O O O O O O O O O O O O Hf O Hf O Hf O O Hf O O O O O Hf Hf O Hf O O O O O Hf O Hf Hf Hf O Hf O Hf O Hf O O O O O O Hf Hf Hf O Hf O O O Hf Hf Hf O O O O Hf Hf O Ta O O O Ta O O O Lu O Ta O O Ta O Ta O O O O O O O O Lu Ta", "tags": "11100110101111110100100100100100010101110111101110000011010011101010010111211112112221122211221212112121222222211222121212121112221211212112111211111111111111111111111111", "positions_angstrom": [[2.119, 3.426, 10.856], [0.61, 6.978, 13.507], [3.248, 0.888, 15.619], [1.158, 9.436, 7.494], [10.282, 9.322, 8.301], [7.276, 5.634, 12.581], [4.046, 2.038, 12.242], [3.871, 9.848, 6.809], [1.949, 10.351, 15.644], [7.702, 5.45, 6.76], [3.631, 0.248, 9.728], [4.292, 7.016, 11.094], [1.106, 5.73, 11.255], [9.786, 6.217, 14.113], [3.536, 8.254, 13.269], [9.328, 2.582, 12.376], [6.388, 6.367, 6.561], [10.411, 10.326, 12.137], [8.786, 3.986, 9.153], [4.925, 8.612, 6.639], [10.312, 4.3, 9.567], [4.45, 1.598, 9.13], [5.206, 7.167, 7.322], [7.976, 9.543, 11.66], [5.641, 7.363, 8.887], [8.546, 9.056, 5.721], [3.526, 8.329, 11.643], [4.771, 2.083, 7.617], [7.656, 3.997, 6.026], [1.293, 4.597, 10.135], [1.164, 9.407, 5.883], [3.706, 4.853, 8.217], [9.131, 0.048, 6.124], [4.825, 4.984, 9.438], [3.899, 6.18, 7.281], [7.923, 3.551, 10.398], [9.299, 10.493, 7.753], [7.843, 2.978, 11.885], [5.747, 10.453, 12.979], [6.481, 6.329, 13.763], [9.624, 7.906, 7.84], [9.539, 9.308, 11.253], [1.924, 8.182, 11.348], [7.332, 10.037, 13.094], [4.122, 9.649, 10.862], [0.422, 7.996, 5.474], [2.378, 0.917, 10.562], [6.733, 6.098, 11.099], [5.422, 6.345, 10.147], [3.931, 3.467, 7.385], [6.352, 2.299, 7.485], [4.395, 0.877, 6.574], [0.125, 0.099, 5.417], [2.744, 9.601, 5.624], [7.167, 8.912, 14.201], [2.503, 2.11, 11.677], [9.46, 7.758, 6.204], [9.847, 7.744, 11.446], [7.792, 2.586, 6.831], [8.871, 6.288, 5.984], [7.051, 4.051, 12.785], [6.717, 1.825, 11.856], [8.915, 5.702, 12.834], [8.246, 1.367, 5.841], [5.457, 1.534, 12.839], [8.867, 2.793, 8.042], [1.543, 2.205, 13.008], [2.251, 5.004, 8.916], [7.91, 5.144, 8.366], [0.788, 7.162, 11.875], [3.472, 9.816, 8.396], [10.216, 9.61, 9.84], [1.701, 3.32, 19.046], [3.206, 8.925, 18.803], [1.427, 10.362, 24.516], [1.017, 3.488, 17.011], [0.676, 8.653, 18.796], [8.428, 0.558, 13.76], [5.88, 5.396, 19.066], [6.67, 6.864, 24.519], [3.099, 10.409, 20.871], [5.592, 3.144, 20.275], [1.742, 8.612, 22.7], [9.485, 10.367, 24.467], [9.481, 6.871, 24.474], [0.374, 3.434, 20.53], [1.129, 10.838, 16.986], [5.522, 1.614, 24.088], [4.272, 5.121, 22.506], [8.114, 6.867, 22.997], [5.526, 10.612, 19.796], [4.482, 8.799, 20.289], [4.272, 1.614, 22.502], [6.998, 5.116, 22.704], [7.467, 6.945, 18.482], [6.997, 1.615, 22.703], [3.536, 6.84, 20.601], [4.228, 6.874, 24.465], [8.506, 4.979, 18.837], [0.629, 5.205, 18.678], [5.526, 5.116, 24.091], [4.296, 1.575, 20.384], [6.996, 8.616, 22.706], [4.439, 4.924, 20.408], [1.745, 1.614, 22.699], [9.524, 1.616, 22.513], [9.484, 3.365, 24.468], [6.671, 10.366, 24.519], [1.742, 5.118, 22.694], [2.86, 10.363, 22.983], [4.229, 10.367, 24.456], [9.419, 1.534, 20.446], [1.695, 10.344, 19.041], [0.279, 1.614, 24.094], [9.523, 5.118, 22.514], [5.522, 8.615, 24.092], [5.75, 0.54, 16.992], [0.28, 5.115, 24.095], [8.378, 6.818, 20.744], [0.277, 8.613, 24.098], [8.673, 10.859, 16.956], [1.426, 6.86, 24.518], [8.394, 10.349, 20.951], [1.427, 3.368, 24.511], [10.376, 5.07, 15.189], [3.332, 4.682, 18.748], [7.153, 3.405, 18.963], [2.862, 6.866, 22.986], [8.112, 10.366, 22.996], [4.229, 3.366, 24.456], [9.818, 5.25, 20.476], [6.671, 3.365, 24.515], [3.071, 3.371, 20.864], [3.736, 3.588, 16.043], [8.114, 3.365, 22.994], [9.81, 8.616, 20.388], [2.861, 3.367, 22.981], [7.833, 1.526, 19.047], [8.304, 3.367, 20.839], [9.524, 8.612, 22.513], [0.503, 6.863, 20.623], [4.692, 5.093, 17.154], [7.071, 10.106, 18.323], [4.271, 8.614, 22.504], [6.922, 7.451, 15.317], [5.578, 2.095, 14.393], [8.496, 8.738, 18.925], [8.794, 7.086, 14.99], [9.945, 1.618, 16.913], [6.566, 5.943, 16.733], [9.344, 6.635, 17.343], [0.966, 10.499, 14.405], [2.057, 7.021, 18.816], [2.955, 1.656, 18.846], [4.844, 1.887, 16.105], [2.31, 8.79, 15.817], [2.728, 5.593, 14.448], [10.224, 1.175, 13.417], [7.062, 8.462, 16.975], [9.892, 4.911, 17.186], [0.385, 10.456, 20.566], [0.19, 1.696, 18.757], [3.194, 6.455, 16.932], [4.96, 7.541, 15.403], [8.829, 3.25, 17.172], [10.342, 2.174, 15.13], [5.751, 3.173, 17.409], [6.024, 8.144, 19.311], [1.809, 3.726, 14.963], [3.217, 7.328, 14.942]]}, "run_times": ["melt and quench of 2 cells with the learned potential PET-MAD, 64 runs (170 atoms): 3,289 to 6,056 s each on 4 vCPUs (AMD EPYC, Intel Xeon).", "r²SCAN relaxation, 127 runs (170 atoms): 133 to 1,243 s each on 16 vCPUs (AMD EPYC, Intel Xeon).", "HSE06 single point, 4 runs (170 atoms): 658 to 1,104 s each on 16 vCPUs (AMD EPYC, Intel Xeon)."]}